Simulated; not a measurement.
{"material": "amorphous SiO₂/largely crystalline HfO₂ with an oxide layer of La, at 3.6×10¹⁴ cations/cm²", "family": "thinner and thicker dipole layers between amorphous silica and largely crystalline hafnia", "design": {"dopant": "La", "codopant": null, "share": 50, "cations": 4}, "added_cations_1e14_per_cm2": {"La": 3.63}, "method": "Learned potentials made this structure. NEP89 quenched the two films, and PET-MAD relaxed them, and then, with every mass set to 25 u, melted the middle of the stack at 5000 K, held it at 3200 K for 4.5 ps, cooled it to 1400 K in 9 ps and then to 100 K, and relaxed it. r²SCAN at 500 eV (PAW, Γ point, dipole correction) then relaxed it for up to 12 steps, towards 0.12 eV/Å. Atoms tagged 0 stayed where the potentials put them, and those tagged 2 moved as one body. The undoped stacks' and crystalline oxides' values were calculated beforehand in the DFT code, with the same PAW files. A threshold shift is the vacuum step of a blank, which is the same stack with a layer of HfO₂, less this stack's. The blank's layer has as many cations as this one. What HSE06 adds to the blank is taken from a blank with eight. No cell was tested for whether bonds still join the silica to the hafnia.", "check_against_measurements": "At this dose the method failed its check. With La, Al and Y, mean shifts from the blank were 0.165 V off, where predicting no shift gives 0.166, though the three came out in the measured order. From the stack with no layer, which wasn't the check's zero, they were 0.05 V off. The measured values were interpolated or scaled from other doses, and the other elements and quantities are unchecked at this one. Measured with La alone, in other stacks: −55 mV for each 10¹⁴/cm² (Suarez-Segovia et al., IEEE Electron Device Letters), and −0.35 V from a cap of unknown dose (Sato et al., VLSI Symposium 2008).", "limits": "There is no silicon channel, gate metal or fixed charge, and the layer was put at the interface by hand. The potentials have no explicit long-range electrostatics. PET-MAD's energies favour large dipoles more than r²SCAN's do, so it probably exaggerates differences between layers. The slab's free faces can set its gap. The melt's height is fixed by an assumed volume for each oxide, which the added thickness mostly repeats.", "note": "This is one small glass. Its step scatters from glass to glass by 0.6 to 1.2 V, depending on the layer, so only the mean of many is a prediction. A state's shares are as the DFT code divides it among the atoms, and another division would give other shares.", "zero_of_the_shifts": "The blank only adds HfO₂ to HfO₂, which should shift nothing, yet its vacuum step lies 0.21 ± 0.05 V from that of the stack with no layer, for an unknown cause. So the zero of these shifts is unsure by about that much, and those from the blank were mostly more negative than the measured ones.", "threshold_shift_of_all_cells_V": {"mean": -0.358, "standard_error": 0.069, "cells": 128, "mean_from_the_stack_with_no_layer": -0.145}, "r2SCAN": {"vacuum_step_hafnia_less_silica_eV": -0.932, "slab_gap_eV": 3.907, "highest_filled_state_shares": {"Si": 0.0, "O": 0.95, "Hf": 0.04, "La": 0.01}, "lowest_empty_state_shares": {"Si": 0.0, "O": 0.41, "Hf": 0.59, "La": 0.01}, "threshold_shift_V": -0.599, "largest_force_left_eV_per_angstrom": 0.075, "dopants": {"La": {"effective_coordination_number": 4.79, "oxygen_bond_angstrom": 2.367, "share_of_its_oxygens_on_Si": 0.62, "share_of_its_oxygens_on_Hf": 0.43}}, "Si_O_Si_bridges": 42, "oxygens_on_one_Si": 12, "O_O_bonds": 0}, "structure_from_the_learned_potentials": {"cell_angstrom": [10.5, 10.5, 28.0], "elements": "Si O O Si O O O O O O O O O O Si O O O O Si O Si O Si O O O Si O O Si O Si Si O O O O O Si O O Si Si Si Si Si O O O O O O Si Si O O O Si Si Si Si O O O O O O Si Si O O O O Hf O O Hf Hf O O Hf O O O O O Hf Hf O O Hf Hf O O Hf O O O O O Hf O O O Hf Hf Hf O O Hf O O O Hf O O O O O O O O Hf O Hf Hf Hf Hf O O O O O O O O Hf Hf Hf Hf O O O O O O La La La O La O O", "tags": "1001111100110100100000001010110110011001000101000001100100111100111110012212212222211111122211212111212122211212122211221122112121112212122211111111111111", "positions_angstrom": [[6.372, 5.404, 9.652], [6.033, 1.217, 6.363], [3.886, 8.082, 8.679], [4.575, 7.181, 13.795], [9.622, 7.537, 10.551], [1.134, 6.164, 11.993], [10.275, 10.202, 9.936], [6.433, 3.952, 10.25], [4.447, 2.524, 8.089], [1.002, 2.716, 5.326], [5.141, 6.242, 15.062], [9.57, 3.713, 14.119], [8.086, 0.843, 8.049], [1.234, 7.994, 9.623], [3.244, 1.565, 8.619], [6.092, 9.52, 7.895], [3.94, 8.479, 14.596], [9.304, 9.105, 8.097], [6.905, 5.936, 6.091], [1.547, 9.244, 5.93], [5.449, 5.414, 8.342], [9.769, 4.477, 8.558], [0.288, 3.91, 7.458], [2.596, 6.413, 6.053], [8.861, 1.616, 10.497], [10.462, 9.365, 5.65], [6.418, 1.594, 10.713], [6.982, 0.121, 7.065], [5.842, 7.55, 12.956], [3.522, 6.362, 12.908], [2.14, 1.703, 5.941], [7.902, 3.24, 12.146], [6.593, 5.529, 15.328], [4.805, 9.402, 8.866], [7.857, 9.764, 5.997], [8.654, 3.612, 9.341], [2.857, 0.219, 15.514], [8.753, 5.523, 7.868], [1.642, 5.239, 5.455], [4.117, 10.149, 14.691], [5.622, 3.816, 6.19], [9.032, 7.354, 6.034], [8.516, 5.862, 6.304], [2.195, 5.415, 13.028], [4.952, 2.414, 6.539], [10.242, 8.656, 9.483], [9.152, 8.893, 6.462], [4.192, 6.049, 6.033], [2.104, 0.169, 5.389], [2.278, 7.878, 5.348], [9.487, 4.816, 5.443], [2.775, 1.822, 10.116], [6.823, 10.191, 12.488], [5.515, 5.344, 6.706], [2.284, 7.912, 8.43], [5.219, 9.644, 10.409], [2.138, 6.531, 7.608], [2.01, 1.713, 7.577], [8.809, 0.38, 9.495], [8.559, 4.392, 13.09], [10.338, 6.081, 11.072], [7.694, 2.819, 10.513], [3.814, 0.082, 8.457], [1.738, 9.137, 7.533], [0.117, 5.221, 9.739], [1.743, 5.529, 14.579], [6.866, 6.678, 10.342], [8.047, 1.093, 14.738], [6.502, 10.474, 10.953], [0.465, 4.179, 5.868], [3.65, 2.209, 5.591], [7.762, 9.79, 10.148], [7.158, 10.323, 22.608], [1.91, 3.312, 22.625], [7.452, 0.157, 16.441], [1.911, 10.316, 22.613], [4.354, 6.808, 22.674], [1.674, 8.37, 18.419], [5.783, 3.312, 21.134], [9.598, 3.315, 22.671], [7.158, 3.319, 22.601], [0.538, 10.317, 21.141], [9.6, 6.819, 22.665], [6.864, 1.667, 17.607], [6.432, 4.369, 16.451], [6.47, 9.432, 18.095], [0.057, 3.072, 19.1], [1.752, 4.376, 16.177], [7.007, 5.287, 18.265], [1.91, 6.819, 22.624], [4.354, 3.306, 22.669], [0.54, 3.318, 21.15], [3.493, 5.05, 18.823], [8.374, 3.88, 18.478], [9.923, 5.066, 20.856], [5.153, 2.754, 17.056], [1.947, 8.564, 20.662], [0.428, 1.077, 13.583], [9.237, 7.581, 14.158], [3.241, 9.5, 17.754], [7.195, 8.566, 20.656], [9.561, 7.287, 16.004], [9.921, 8.568, 20.85], [8.612, 6.593, 18.552], [1.95, 5.069, 20.668], [8.453, 8.567, 22.238], [3.202, 1.559, 22.247], [8.904, 1.864, 18.738], [0.548, 6.807, 19.146], [7.196, 5.074, 20.652], [2.196, 0.74, 17.331], [4.353, 10.309, 22.672], [9.391, 1.259, 16.907], [9.6, 10.317, 22.664], [8.45, 1.567, 22.235], [7.193, 1.567, 20.65], [1.199, 2.468, 16.072], [3.237, 6.919, 18.402], [9.922, 1.57, 20.851], [4.667, 1.56, 20.85], [1.006, 10.282, 18.777], [5.801, 6.719, 18.993], [4.672, 5.063, 20.859], [3.202, 8.558, 22.247], [5.431, 3.904, 18.886], [8.15, 8.657, 18.772], [8.45, 5.066, 22.239], [9.952, 1.922, 14.955], [5.784, 10.312, 21.139], [8.608, 8.967, 16.759], [4.16, 0.421, 13.274], [5.599, 10.225, 15.501], [1.946, 1.571, 20.662], [4.67, 8.56, 20.856], [0.753, 8.076, 16.705], [7.16, 6.818, 22.618], [10.296, 5.318, 16.543], [0.541, 6.817, 21.147], [5.789, 6.813, 21.144], [3.205, 5.06, 22.252], [10.158, 5.039, 18.531], [8.804, 10.408, 19.204], [3.579, 1.887, 17.934], [3.716, 4.45, 16.886], [7.305, 5.053, 13.939], [1.661, 4.652, 18.162], [9.128, 5.515, 12.041], [4.888, 8.096, 17.143], [6.181, 1.777, 13.478], [7.856, 7.992, 12.353], [2.42, 3.874, 12.658], [2.241, 1.646, 12.316], [7.434, 6.539, 16.283], [4.974, 2.501, 15.15]]}, "structure_after_r2SCAN": {"cell_angstrom": [10.5, 10.5, 28.0], "elements": "Si O O Si O O O O O O O O O O Si O O O O Si O Si O Si O O O Si O O Si O Si Si O O O O O Si O O Si Si Si Si Si O O O O O O Si Si O O O Si Si Si Si O O O O O O Si Si O O O O Hf O O Hf Hf O O Hf O O O O O Hf Hf O O Hf Hf O O Hf O O O O O Hf O O O Hf Hf Hf O O Hf O O O Hf O O O O O O O O Hf O Hf Hf Hf Hf O O O O O O O O Hf Hf Hf Hf O O O O O O La La La O La O O", "tags": "1001111100110100100000001010110110011001000101000001100100111100111110012212212222211111122211212111212122211212122211221122112121112212122211111111111111", "positions_angstrom": [[6.323, 5.534, 9.664], [6.033, 1.217, 6.363], [3.886, 8.082, 8.679], [4.319, 7.41, 13.622], [9.523, 7.624, 10.474], [0.911, 6.329, 11.986], [10.257, 10.257, 9.913], [6.491, 4.124, 10.309], [4.447, 2.524, 8.089], [1.002, 2.716, 5.326], [4.833, 6.474, 14.906], [9.374, 4.03, 14.117], [8.086, 0.843, 8.049], [1.214, 8.023, 9.613], [3.244, 1.565, 8.619], [6.092, 9.52, 7.895], [3.607, 8.701, 14.378], [9.304, 9.105, 8.097], [6.905, 5.936, 6.091], [1.547, 9.244, 5.93], [5.449, 5.414, 8.342], [9.769, 4.477, 8.558], [0.288, 3.91, 7.458], [2.596, 6.413, 6.053], [8.857, 1.674, 10.55], [10.462, 9.365, 5.65], [6.39, 1.721, 10.526], [6.982, 0.121, 7.065], [5.624, 7.81, 12.859], [3.34, 6.515, 12.715], [2.14, 1.703, 5.941], [7.845, 3.301, 12.142], [6.28, 5.759, 15.174], [4.805, 9.402, 8.866], [7.857, 9.764, 5.997], [8.639, 3.572, 9.268], [2.507, 0.476, 15.266], [8.753, 5.523, 7.868], [1.642, 5.239, 5.455], [3.781, 10.372, 14.492], [5.622, 3.816, 6.19], [9.032, 7.354, 6.034], [8.516, 5.862, 6.304], [2.017, 5.58, 12.945], [4.952, 2.414, 6.539], [10.235, 8.709, 9.454], [9.152, 8.893, 6.462], [4.192, 6.049, 6.033], [2.104, 0.169, 5.389], [2.278, 7.878, 5.348], [9.487, 4.816, 5.443], [2.744, 1.852, 10.101], [6.674, 10.444, 12.462], [5.515, 5.344, 6.706], [2.284, 7.912, 8.43], [5.207, 9.706, 10.396], [2.138, 6.531, 7.608], [2.01, 1.713, 7.577], [8.791, 0.455, 9.525], [8.332, 4.572, 13.038], [10.158, 6.178, 11.038], [7.69, 2.893, 10.496], [3.814, 0.082, 8.457], [1.738, 9.137, 7.533], [0.036, 5.244, 9.772], [1.605, 5.769, 14.494], [6.724, 6.883, 10.263], [7.632, 1.489, 14.651], [6.436, 10.628, 10.908], [0.465, 4.179, 5.868], [3.65, 2.209, 5.591], [7.724, 9.892, 10.182], [6.763, 10.662, 22.454], [1.515, 3.651, 22.471], [7.045, 0.476, 16.309], [1.515, 10.655, 22.459], [3.958, 7.148, 22.52], [1.309, 8.697, 18.276], [5.387, 3.651, 20.98], [9.202, 3.655, 22.517], [6.762, 3.658, 22.447], [0.142, 10.656, 20.987], [9.204, 7.158, 22.511], [6.475, 1.97, 17.498], [6.066, 4.645, 16.329], [6.058, 9.76, 17.949], [-0.335, 3.401, 18.951], [1.378, 4.621, 16.061], [6.635, 5.592, 18.128], [1.514, 7.158, 22.47], [3.958, 3.646, 22.515], [0.144, 3.657, 20.996], [3.103, 5.367, 18.688], [7.993, 4.198, 18.335], [9.527, 5.406, 20.702], [4.77, 3.048, 16.923], [1.551, 8.903, 20.507], [0.012, 1.285, 13.479], [9.02, 7.775, 14.024], [2.86, 9.774, 17.526], [6.799, 8.905, 20.502], [9.208, 7.587, 15.891], [9.526, 8.907, 20.696], [8.244, 6.918, 18.381], [1.554, 5.408, 20.514], [8.057, 8.906, 22.084], [2.807, 1.898, 22.092], [8.514, 2.171, 18.606], [0.17, 7.138, 18.995], [6.801, 5.413, 20.498], [1.818, 1.013, 17.1], [3.958, 10.648, 22.518], [9.0, 1.532, 16.792], [9.204, 10.656, 22.51], [8.054, 1.906, 22.081], [6.798, 1.906, 20.496], [0.842, 2.701, 15.953], [2.859, 7.226, 18.249], [9.526, 1.909, 20.697], [4.271, 1.899, 20.696], [0.653, 10.615, 18.603], [5.439, 7.049, 18.835], [4.276, 5.402, 20.705], [2.806, 8.898, 22.093], [5.054, 4.209, 18.757], [7.738, 8.972, 18.614], [8.054, 5.406, 22.084], [9.58, 2.167, 14.851], [5.388, 10.652, 20.985], [8.172, 9.264, 16.587], [3.856, 0.633, 13.065], [5.232, 10.461, 15.33], [1.551, 1.91, 20.508], [4.274, 8.9, 20.702], [0.359, 8.443, 16.577], [6.764, 7.157, 22.463], [9.967, 5.641, 16.4], [0.145, 7.156, 20.993], [5.393, 7.152, 20.99], [2.81, 5.399, 22.098], [9.784, 5.368, 18.385], [8.416, 10.707, 19.065], [3.2, 2.132, 17.739], [3.342, 4.712, 16.77], [7.001, 5.193, 13.808], [1.286, 4.962, 18.029], [8.889, 5.659, 11.948], [4.512, 8.377, 16.952], [5.828, 2.052, 13.3], [7.67, 8.168, 12.246], [2.188, 4.033, 12.575], [1.882, 1.796, 12.229], [7.124, 6.79, 16.094], [4.669, 2.74, 15.02]]}, "run_times": ["melt and quench of 2 cells with the learned potential PET-MAD, 64 runs (154 atoms): 1,943 to 4,357 s each on 4 vCPUs (AMD EPYC, Intel Xeon).", "r²SCAN relaxation, 128 runs (154 atoms): 103 to 865 s each on 16 vCPUs (AMD EPYC, Intel Xeon).", "HSE06 single point, 4 runs (154 atoms): 361 to 417 s each on 16 vCPUs (AMD EPYC)."]}